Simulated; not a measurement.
{"material": "amorphous SiO₂/largely crystalline HfO₂ with an oxide layer of 75% Dy and 25% Zr", "family": "dipole layers between amorphous silica and largely crystalline hafnia", "design": {"dopant": "Dy", "codopant": "Zr", "share": 25}, "added_cations_1e14_per_cm2": {"Dy": 5.44, "Zr": 1.81}, "method": "Learned potentials made this structure. NEP89 quenched the two films, and PET-MAD relaxed them, and then, with every mass set to 25 u, melted the middle of the stack at 5000 K, held it at 3200 K for 4.5 ps, cooled it to 1400 K in 9 ps and then to 100 K, and relaxed it. r²SCAN in our DFT code at 500 eV (PAW, Γ point, dipole correction) then relaxed it for up to 12 steps, towards 0.12 eV/Å. Atoms tagged 0 stayed where the potentials put them, and those tagged 2 moved as one body. The undoped stacks' and crystalline oxides' values were calculated beforehand in our DFT code, with the same PAW files. A threshold shift is the vacuum step of a blank, which is the same stack with a layer of HfO₂, less this stack's. The learned potential is poor for open 4f shells, so it melted Y in place of Dy, and only the DFT relaxation tells the two apart. There Dy is trivalent, with its 4f electrons held in the core, so their levels are left out of the gap.", "check_against_measurements": "This method missed its check: for six elements, differences between mean shifts were 0.32 V off, where 0.25 was allowed and predicting no change gives 0.44. That supports a large change's direction, and not its size. The other quantities are unchecked. Measured with Dy alone, in other stacks: about −0.25 V from a 1 nm cap, of which an unknown share reached the interface (Van Elshocht et al., Journal of Vacuum Science and Technology B 27, 209, 2009). No measured shift was compared for Zr.", "limits": "There is no silicon channel, gate metal or fixed charge, and the layer was put at the interface by hand. The potentials have no explicit long-range electrostatics. PET-MAD's energies favour large dipoles more than r²SCAN's do, so it probably exaggerates differences between layers. The slab's free faces can set its gap. The melt's height is fixed by an assumed volume for each oxide, which the added thickness mostly repeats.", "note": "This is one small glass. Its step scatters from glass to glass by 0.6 to 1.2 V, depending on the layer, so only the mean of many is a prediction. A state's shares are as our DFT code divides it among the atoms, and another division would give other shares.", "caution": "Some of these results are doubtful; see the notes after them.", "zero_of_the_shifts": "The blank only adds HfO₂ to HfO₂, which should shift nothing, yet its vacuum step lies 0.26 ± 0.05 V from that of the stack with no layer, for an unknown cause. So the zero of these shifts is unsure by about that much, and those from the blank were mostly more negative than the measured ones.", "threshold_shift_of_all_cells_V": {"mean": -0.361, "standard_error": 0.074, "cells": 127, "mean_from_the_stack_with_no_layer": -0.1}, "r2SCAN": {"vacuum_step_hafnia_less_silica_eV": -1.251, "slab_gap_eV": 4.298, "highest_filled_state_shares": {"O": 0.94, "Si": 0.02, "Hf": 0.0, "Zr": 0.01, "Dy": 0.02}, "lowest_empty_state_shares": {"O": 0.39, "Si": 0.0, "Hf": 0.61, "Zr": 0.0, "Dy": 0.0}, "threshold_shift_V": -0.342, "largest_force_left_eV_per_angstrom": 0.668, "dopants": {"Dy": {"effective_coordination_number": 5.31, "oxygen_bond_angstrom": 2.269, "share_of_its_oxygens_on_Si": 0.56, "share_of_its_oxygens_on_Hf": 0.44}, "Zr": {"effective_coordination_number": 5.56, "oxygen_bond_angstrom": 2.101, "share_of_its_oxygens_on_Si": 0.67, "share_of_its_oxygens_on_Hf": 0.17}}, "Si_O_Si_bridges": 38, "oxygens_on_one_Si": 19, "O_O_bonds": 0}, "structure_from_the_learned_potentials": {"cell_angstrom": [10.5, 10.5, 29.0], "elements": "O O O Si O Si O Si O O O Si Si O Si O Si O O Si O O O Si Si O O O Si Si O Si O Si O Si O Si O Si O O Si O Si O O O O Si O O O O O O O O O O Si O Si O Si O O O O O Si O O O O O Hf O Hf Hf Hf Hf O O O O Hf O O Hf O O Hf O O Hf O O Hf O O O Hf O O O O Hf O Hf Hf O O O Hf O Hf O Hf O Hf O O Hf O O O O O O O O O O Hf Hf O Hf O Hf O O Hf O O O Zr Dy O Dy O Zr O O O Dy O O O O O O Dy Dy Dy", "tags": "000101100101110000010110110111000110101010011011010010101100001101010001111121112211212122222212221121112121221222111212111222212112112122122112111111111111111111111", "positions_angstrom": [[5.747, 2.725, 7.536], [1.735, 3.892, 5.567], [0.318, 4.396, 7.714], [6.78, 2.672, 8.773], [6.294, 5.914, 7.396], [2.92, 0.982, 12.98], [1.338, 3.815, 10.161], [0.259, 4.372, 6.086], [9.318, 0.576, 5.305], [8.734, 4.963, 12.196], [5.131, 6.697, 5.3], [10.373, 8.61, 11.424], [0.666, 4.968, 9.206], [8.195, 1.682, 12.311], [8.843, 1.992, 5.966], [10.344, 5.91, 5.683], [7.461, 5.685, 8.498], [9.013, 8.357, 5.945], [1.593, 8.544, 7.669], [1.535, 4.342, 14.421], [6.5, 4.325, 5.345], [5.352, 8.802, 10.11], [9.748, 10.068, 11.909], [5.953, 2.95, 5.947], [1.564, 7.888, 9.126], [1.132, 8.232, 12.299], [3.918, 0.04, 8.532], [9.898, 5.532, 10.011], [6.656, 5.737, 14.192], [4.234, 8.94, 8.99], [9.634, 3.344, 5.476], [9.035, 6.769, 6.147], [1.346, 0.962, 8.338], [1.398, 3.096, 11.622], [4.165, 1.825, 13.452], [6.416, 5.857, 5.766], [0.233, 8.464, 9.862], [2.049, 9.017, 6.187], [5.357, 8.747, 16.195], [10.226, 0.905, 8.369], [7.46, 6.284, 10.016], [4.352, 7.884, 7.639], [3.193, 3.701, 6.295], [1.619, 6.268, 9.034], [8.747, 6.044, 11.025], [0.735, 9.336, 5.329], [2.908, 8.401, 9.838], [3.529, 7.831, 13.952], [9.304, 1.963, 7.535], [6.241, 9.807, 15.288], [8.743, 6.346, 7.72], [9.842, 10.011, 7.642], [1.745, 0.632, 14.174], [4.4, 3.028, 5.382], [9.11, 7.545, 11.707], [3.531, 5.275, 6.776], [1.718, 5.873, 14.951], [3.28, 9.959, 12.591], [7.236, 1.981, 5.63], [2.794, 10.474, 6.294], [9.833, 9.723, 6.042], [7.792, 6.409, 5.192], [9.452, 1.141, 11.47], [6.298, 9.404, 13.725], [3.943, 6.858, 6.402], [9.74, 1.106, 9.886], [7.516, 4.09, 8.815], [6.878, 4.11, 13.863], [2.828, 7.73, 5.589], [3.059, 2.506, 7.417], [2.815, 0.906, 7.647], [6.908, 1.538, 9.757], [5.672, 2.428, 20.082], [9.232, 0.842, 17.419], [0.695, 2.868, 17.904], [9.22, 5.59, 19.45], [0.466, 5.591, 23.378], [3.801, 2.687, 18.236], [7.474, 1.605, 16.574], [0.455, 1.474, 19.448], [2.217, 8.255, 22.273], [7.465, 5.591, 23.378], [5.227, 5.569, 14.998], [9.339, 0.149, 19.856], [7.467, 6.844, 21.794], [7.797, 9.694, 15.829], [9.215, 8.254, 22.276], [7.483, 2.831, 18.293], [7.464, 4.12, 21.99], [5.712, 3.004, 22.28], [0.465, 9.37, 21.99], [9.214, 4.443, 23.805], [7.467, 0.339, 23.384], [7.463, 1.593, 21.802], [3.924, 7.78, 18.076], [0.466, 0.338, 23.384], [5.72, 9.692, 23.805], [2.215, 4.441, 23.807], [2.181, 4.132, 18.426], [2.116, 2.755, 20.114], [7.468, 9.372, 21.987], [5.635, 8.02, 20.086], [7.628, 6.644, 19.723], [8.69, 2.156, 15.158], [5.71, 1.636, 23.756], [4.128, 10.306, 18.524], [2.214, 6.884, 23.745], [0.415, 6.686, 19.604], [5.715, 6.886, 23.748], [3.964, 5.591, 23.376], [5.561, 3.733, 18.365], [3.962, 4.118, 21.988], [9.213, 9.69, 23.808], [9.217, 1.634, 23.756], [2.215, 9.266, 18.253], [9.172, 8.056, 20.166], [5.648, 8.982, 18.24], [2.213, 1.631, 23.758], [8.951, 9.466, 18.3], [5.713, 4.446, 23.802], [3.691, 1.363, 19.741], [5.921, 5.438, 19.506], [10.345, 8.426, 14.625], [2.213, 3.001, 22.283], [0.465, 6.843, 21.792], [3.966, 6.844, 21.792], [2.218, 9.689, 23.803], [9.347, 2.682, 20.205], [9.218, 6.884, 23.75], [2.031, 0.194, 19.919], [2.193, 7.988, 19.983], [0.465, 1.591, 21.801], [0.008, 3.779, 14.599], [2.508, 3.426, 15.363], [9.213, 3.003, 22.281], [3.958, 6.522, 19.647], [3.962, 1.592, 21.8], [5.718, 8.255, 22.273], [3.933, 5.187, 17.935], [3.968, 0.338, 23.383], [3.97, 9.371, 21.989], [2.238, 5.424, 20.001], [7.751, 1.564, 19.773], [0.465, 4.118, 21.99], [6.974, 0.054, 18.514], [0.144, 8.262, 18.101], [1.875, 8.956, 14.023], [4.915, 8.443, 12.265], [6.023, 3.231, 16.512], [3.772, 6.93, 15.903], [5.825, 0.832, 15.639], [8.724, 3.315, 13.408], [2.309, 1.773, 11.662], [1.212, 0.343, 17.594], [7.969, 6.368, 14.989], [0.42, 1.755, 16.008], [7.504, 7.938, 18.14], [1.833, 4.152, 12.792], [1.016, 5.744, 17.84], [6.468, 6.818, 12.976], [2.07, 8.414, 16.228], [10.419, 2.439, 12.015], [4.772, 3.26, 14.8], [8.269, 8.227, 13.893], [0.234, 6.961, 16.15]]}, "structure_after_r2SCAN": {"cell_angstrom": [10.5, 10.5, 29.0], "elements": "O O O Si O Si O Si O O O Si Si O Si O Si O O Si O O O Si Si O O O Si Si O Si O Si O Si O Si O Si O O Si O Si O O O O Si O O O O O O O O O O Si O Si O Si O O O O O Si O O O O O Hf O Hf Hf Hf Hf O O O O Hf O O Hf O O Hf O O Hf O O Hf O O O Hf O O O O Hf O Hf Hf O O O Hf O Hf O Hf O Hf O O Hf O O O O O O O O O O Hf Hf O Hf O Hf O O Hf O O O Zr Dy O Dy O Zr O O O Dy O O O O O O Dy Dy Dy", "tags": "000101100101110000010110110111000110101010011011010010101100001101010001111121112211212122222212221121112121221222111212111222212112112122122112111111111111111111111", "positions_angstrom": [[5.747, 2.725, 7.536], [1.735, 3.892, 5.567], [0.318, 4.396, 7.714], [6.768, 2.679, 8.777], [6.294, 5.914, 7.396], [2.678, 0.937, 12.971], [1.28, 3.789, 10.094], [0.259, 4.372, 6.086], [9.318, 0.576, 5.305], [8.787, 5.077, 12.194], [5.131, 6.697, 5.3], [10.268, 8.674, 11.32], [0.638, 4.992, 9.192], [8.06, 1.768, 12.186], [8.843, 1.992, 5.966], [10.344, 5.91, 5.683], [7.461, 5.685, 8.498], [9.013, 8.357, 5.945], [1.593, 8.544, 7.669], [1.398, 4.538, 14.228], [6.5, 4.325, 5.345], [5.375, 8.804, 10.046], [9.588, 10.094, 11.88], [5.953, 2.95, 5.947], [1.556, 7.919, 9.135], [0.983, 8.206, 12.189], [3.918, 0.04, 8.532], [9.857, 5.562, 9.968], [6.659, 5.876, 14.06], [4.237, 8.945, 8.962], [9.634, 3.344, 5.476], [9.035, 6.769, 6.147], [1.346, 0.962, 8.338], [1.307, 3.06, 11.544], [3.789, 1.906, 13.51], [6.416, 5.857, 5.766], [0.206, 8.56, 9.78], [2.049, 9.017, 6.187], [5.285, 8.658, 15.829], [10.226, 0.905, 8.369], [7.404, 6.275, 10.007], [4.352, 7.884, 7.639], [3.193, 3.701, 6.295], [1.596, 6.296, 9.072], [8.717, 6.099, 10.981], [0.735, 9.336, 5.329], [2.915, 8.414, 9.846], [3.337, 7.595, 13.687], [9.304, 1.963, 7.535], [6.016, 9.844, 14.973], [8.743, 6.346, 7.72], [9.842, 10.011, 7.642], [1.451, 0.571, 14.068], [4.4, 3.028, 5.382], [9.001, 7.634, 11.56], [3.531, 5.275, 6.776], [1.186, 6.115, 14.506], [3.169, 9.935, 12.656], [7.236, 1.981, 5.63], [2.794, 10.474, 6.294], [9.833, 9.723, 6.042], [7.792, 6.409, 5.192], [9.327, 1.175, 11.411], [6.104, 9.518, 13.404], [3.943, 6.858, 6.402], [9.742, 1.1, 9.871], [7.516, 4.09, 8.815], [6.831, 4.261, 13.662], [2.828, 7.73, 5.589], [3.059, 2.506, 7.417], [2.815, 0.906, 7.647], [7.0, 1.472, 9.665], [5.558, 2.359, 19.708], [8.909, 0.957, 17.267], [0.776, 2.561, 17.456], [9.098, 5.512, 18.904], [0.382, 5.472, 22.972], [3.742, 2.576, 17.799], [7.206, 1.568, 16.266], [0.341, 1.37, 19.136], [2.133, 8.136, 21.868], [7.381, 5.472, 22.972], [5.274, 5.748, 14.902], [9.233, 0.044, 19.592], [7.383, 6.724, 21.389], [7.616, 9.86, 15.436], [9.131, 8.135, 21.87], [7.323, 2.824, 17.948], [7.38, 4.0, 21.584], [5.628, 2.885, 21.874], [0.381, 9.251, 21.585], [9.13, 4.324, 23.4], [7.383, 0.22, 22.978], [7.379, 1.474, 21.397], [3.841, 7.657, 17.736], [0.382, 0.219, 22.979], [5.636, 9.573, 23.4], [2.131, 4.322, 23.402], [2.118, 4.017, 17.949], [2.053, 2.667, 19.717], [7.384, 9.253, 21.581], [5.582, 7.92, 19.686], [7.552, 6.615, 19.298], [8.524, 2.144, 14.927], [5.626, 1.516, 23.351], [4.014, 10.186, 18.15], [2.13, 6.764, 23.34], [0.334, 6.492, 19.179], [5.631, 6.767, 23.342], [3.88, 5.472, 22.97], [5.462, 3.684, 18.028], [3.878, 3.999, 21.582], [9.129, 9.571, 23.403], [9.133, 1.514, 23.351], [2.13, 9.137, 17.973], [9.112, 7.949, 19.784], [5.588, 8.898, 17.841], [2.129, 1.512, 23.353], [9.056, 9.417, 17.98], [5.629, 4.326, 23.396], [3.639, 1.296, 19.322], [5.85, 5.375, 19.152], [10.15, 8.477, 14.619], [2.129, 2.882, 21.877], [0.381, 6.724, 21.387], [3.882, 6.725, 21.387], [2.134, 9.57, 23.398], [9.273, 2.609, 19.792], [9.134, 6.765, 23.344], [1.966, 0.138, 19.474], [2.082, 7.875, 19.612], [0.381, 1.472, 21.395], [0.012, 3.699, 14.52], [2.681, 4.195, 15.198], [9.129, 2.884, 21.876], [3.905, 6.397, 19.277], [3.878, 1.473, 21.395], [5.634, 8.136, 21.868], [3.876, 5.092, 17.605], [3.884, 0.219, 22.978], [3.886, 9.252, 21.584], [2.136, 5.312, 19.547], [7.671, 1.472, 19.35], [0.381, 3.999, 21.585], [6.813, -0.02, 18.193], [0.031, 7.938, 17.718], [1.742, 8.821, 13.958], [4.741, 8.395, 12.133], [5.9, 3.239, 16.139], [3.464, 6.698, 15.674], [5.516, 0.792, 15.438], [8.669, 3.357, 13.292], [2.139, 1.684, 11.582], [0.515, -0.123, 17.456], [8.01, 6.457, 14.829], [0.047, 1.457, 15.756], [7.5, 7.913, 17.723], [1.768, 4.15, 12.66], [0.917, 5.542, 17.344], [6.483, 6.943, 12.849], [2.151, 8.556, 15.981], [10.308, 2.462, 11.957], [4.733, 3.504, 14.439], [8.159, 8.455, 13.655], [-0.39, 6.7, 15.864]]}, "notes_on_the_results": {"known_limit": "Where our DFT code holds a lanthanide's 4f shell in the core, it uses pslibrary's PAW files with an added f projector. That projector was set by agreement with VASP, so a repeat in VASP isn't wholly independent. "}, "run_times": ["melt and quench of 2 cells with the learned potential PET-MAD, 64 runs (165 atoms): 3,005 to 5,240 s each on 4 vCPUs (AMD EPYC).", "r²SCAN relaxation in our DFT code, 128 runs (165 atoms): 149 to 958 s each on 16 vCPUs (AMD EPYC, Intel Xeon).", "HSE06 single point in our DFT code, 4 runs (165 atoms): 611 to 1,019 s each on 16 vCPUs (AMD EPYC, Intel Xeon)."]}